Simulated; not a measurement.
{"formula": "Li2TmScSe4", "space_group": "P2/m", "property": "electric field gradients and quadrupole couplings", "method": {"name": "r²SCAN", "program": "our DFT code", "known_error": "In our tests on 74 crystals, 83 quadrupole couplings of various elements lay typically 10% from the measured ones, and within 25% four times in five, though small ones can be far off."}, "notes": ["The gradients are for atoms at rest. Vzz is the tensor's principal value of largest size. A coupling is the size of eQVzz/h, for the isotope's tabulated quadrupole moment Q (Stone, IAEA, INDC(NDS)-0833, 2021). A site's number counts its element's sites in the structure's order.", "Any hyperfine field from the 4f moments of Tm is left out.", "The remaining notes are on the crystal's structure and ground state.", "Tm is calculated as trivalent, with its 4f electrons held in the core, so their moment and levels are left out. Its PAW file is pslibrary's, regenerated with an added f projector that was set by agreement with VASP.", "Tm's empty 4f level may really lie below the conduction band, and narrow the gap.", "The gap in r²SCAN is typically 20 to 30% too narrow, by our tests."], "caution": "Some of these results are doubtful; see the notes after them.", "values": {"sites": {"Li1": {"Vzz_1e21_V_per_m2": 0.006, "asymmetry": 0.21, "isotope": "7Li", "quadrupole_coupling_size_MHz": 0.0053, "highest_NQR_line_MHz": 0.0027}, "Li2": {"Vzz_1e21_V_per_m2": 0.005, "asymmetry": 0.12, "isotope": "7Li", "quadrupole_coupling_size_MHz": 0.0051, "highest_NQR_line_MHz": 0.0026}, "Tm": {"Vzz_1e21_V_per_m2": null}, "Sc": {"Vzz_1e21_V_per_m2": -0.21, "asymmetry": 0.77, "Vzz_axis": "at 20° to its shortest bond (to Se)", "isotope": "45Sc", "quadrupole_coupling_size_MHz": 1.13, "highest_NQR_line_MHz": 0.226}, "Se1": {"Vzz_1e21_V_per_m2": 3.36, "asymmetry": 0.21}, "Se2": {"Vzz_1e21_V_per_m2": -3.41, "asymmetry": 0.41}}}, "structure": {"cell": {"a": 6.811, "b": 3.933, "c": 6.822, "beta": 109.43}, "sites": [["Li", "1a", 0, 0, 0], ["Li", "1e", 0.5, 0.5, 0], ["Tm", "1f", 0, 0.5, 0.5], ["Sc", "1g", 0.5, 0, 0.5], ["Se", "2m", 0.2566, 0, 0.7471], ["Se", "2n", 0.2599, 0.5, 0.2574]], "relaxed_in": "r²SCAN", "starting_structure": "a calculated one from the Alexandria database"}, "ground_state": {"method": "r²SCAN", "program": "our DFT code", "energy_above_hull_meV_per_atom": 5, "magnetic_order_without_4f_moments": "none"}, "notes_on_the_results": {"notes": ["In 10²¹ V/m², Vzz comes out as +1.0 (asymmetry 0.91) at Tm. That isn't given as a value, since the 4f electrons are frozen as a round shell, which leaves out their own gradient.", "Where the asymmetry is near 1, Vzz's sign and axis say little."]}, "run_times": {"this_property": ["Our DFT code, r²SCAN single point with electric field gradients (8 atoms, 240 k-points): 9 s on 4 vCPUs (AMD EPYC)."]}}